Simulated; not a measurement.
{"formula": "Li5AlO4", "space_group": "Pbca", "property": "point defect", "of": {"defect": "O vacancy", "site": ["O", "8c", 0.2321, 0.243, 0.7519]}, "method": {"name": "DD-RSH-CAM supercell at one k-point, with the atoms held where r²SCAN left them after a search in PBEsol, and corrected for its size", "program": "VASP 6.6.1, with our DFT code for the band gap and the permittivities, and pydefect 0.10.1 for the correction", "known_error": "Seven anion vacancies' levels were 0.2 eV from measured ones on average."}, "notes": ["In our tests on nine oxides of Zn, Cd or main-group metals, DD-RSH-CAM's gap was always wider than the measured one, by 0.7 eV on average. So this gap may be too wide, and levels may lie nearer one edge or both than is given.", "The remaining notes are on the crystal's structure and ground state.", "The gap in r²SCAN is typically 20 to 30% too narrow, by our tests."], "caution": "Some of these results are doubtful; see the notes after them.", "values": {"host_band_gap_eV": 9.12, "stable_charges": [2, 1, 0], "further_charges_may_be_stable": true, "transition_levels": [{"charges": "+2/+1", "above_valence_band_eV": 4.34, "below_conduction_band_eV": 4.78}, {"charges": "+1/0", "above_valence_band_eV": 5.38, "below_conduction_band_eV": 3.74}]}, "structure": {"cell": {"a": 8.909, "b": 9.066, "c": 9.032}, "sites": [["Li", "8c", 0.0992, 0.1445, 0.1269], ["Li", "8c", 0.1026, 0.6589, 0.8816], ["Li", "8c", 0.1315, 0.621, 0.1466], ["Li", "8c", 0.1384, 0.1018, 0.3856], ["Li", "8c", 0.1669, 0.6196, 0.6058], ["Al", "8c", 0.1162, 0.123, 0.8559], ["O", "8c", 0.0005, 0.2425, 0.9632], ["O", "8c", 0.0061, 0.5104, 0.7474], ["O", "8c", 0.2321, 0.243, 0.7519], ["O", "8c", 0.2387, 0.038, 0.9855]], "relaxed_in": "r²SCAN", "starting_structure": "a calculated one from the Materials Project"}, "ground_state": {"method": "r²SCAN", "program": "our DFT code", "energy_above_hull_meV_per_atom": 0, "magnetic_order": "none"}, "notes_on_the_results": {"notes": ["Charges from +2 to 0 were calculated, in a supercell of 80 atoms whose images lie 8.9 Å apart. There, at one mean-value k-point, away from Γ, VASP relaxed eight defect structures with PBEsol, and then, with r²SCAN, the best at each charge that the defect held. A relaxation stops, often at its first step in the second functional, once it is predicted to gain under 4 meV more in the first or 8 meV in the second, and that gain is counted. One that runs out of steps may have up to 50 meV left. The size correction (after Kumagai and Oba) uses a static permittivity of 6.5 to 7.0 by axis. Of three sites it is on the one that is lowest at a charge of +2, by 0.11 and 0.41 eV in PBEsol. Its other charges were started only there, and on another site its levels may differ. Of the four sites that O has, only three were calculated.", "VASP then ran DD-RSH-CAM on three of the defect's structures and on the perfect cell, with the atoms held. Those are the states that were stable in r²SCAN or might become so, and the hybrid hasn't tested any other charge. The valence-band top is the perfect cell's highest level, moved by r²SCAN's step from its k-point to the true top, and the gap of 9.1 eV is DD-RSH-CAM's by our DFT code. DD-RSH-CAM's share of exact exchange falls from 100% at short range to 37% at long range, which is the inverse of the crystal's electronic permittivity, and is half way between at 0.4 Å.", "As the Fermi level rises through the gap, the defect's charge goes from +2 to +1, then 0. (+2/+1) lies 4.34 eV above the valence-band top and 4.78 eV below the conduction-band bottom. (+1/0) lies 5.38 eV above the valence-band top and 3.74 eV below the conduction-band bottom. No negative state was found to be stable in the gap.", "Counting from the valence-band top, the study from r²SCAN's energies, in HSE06's gap of 6.6 eV, has (+2/+1) at 2.53 eV; (+1/0) at 3.68 eV. That puts (+2/+1) 4.10 eV and (+1/0) 2.95 eV below HSE06's conduction-band bottom.", "At a charge of +2, its nearest Al (at first 1.77 Å away) moves about 0.55 Å outwards, and its 5 nearest Li (at first 1.93 to 2.03 Å away) move about 0.35 Å outwards. At a charge of +1, with one unpaired electron and 61% of the atoms' spin on one Al and three O, its nearest Al (at first 1.77 Å away) moves about 0.1 Å outwards, and its 5 nearest Li (at first 1.93 to 2.03 Å away) move about 0.2 Å outwards. At a charge of 0, its nearest Al (at first 1.77 Å away) moves about 0.1 Å inwards, and its 5 nearest Li (at first 1.93 to 2.03 Å away) move about 0.1 Å outwards.", "No run was made at a negative charge, since the search stops where PBEsol shows no level of the defect's own for more electrons, so such a state isn't ruled out."]}, "run_times": {"this_property": ["Our DFT code, r²SCAN DFPT permittivity and Born charges with their ground state (80 atoms, 3×3×3 k-mesh, further k-points of its own for the field's response): 38 s on 16 vCPUs (AMD EPYC).", "Our DFT code, RPA@r²SCAN dielectric matrix at one q-point with its ground state (80 atoms, 1 k-point, 3,043 empty bands, 100 eV screening cutoff): 1.9 min on 16 vCPUs (AMD EPYC).", "Our DFT code, DD-RSH-CAM single point (80 atoms, 8 k-points): 1.7 min on 32 vCPUs (AMD EPYC).", "Our DFT code, r²SCAN single point (80 atoms, 3×3×3 k-mesh): 9 s on 16 vCPUs (AMD EPYC).", "Our DFT code, HSE06 single point (80 atoms, 8 k-points): 1.8 min on 32 vCPUs (AMD EPYC).", "Our DFT code, r²SCAN single point with band energies (80 atoms, 36 k-points, bands at 4 k-points): 13 s on 16 vCPUs (AMD EPYC).", "Our DFT code, r²SCAN DFPT Γ-point phonons, permittivity and Born charges with their ground state (80 atoms, 3×3×3 k-mesh, further k-points of its own for the field's response): 3.8 min on 16 vCPUs (AMD EPYC).", "pydefect, finite-size charge corrections, 10 runs: 2 to 3 s each on 4 vCPUs, summing to 23 s.", "Its runs, timed or not, include those on the perfect crystal, and the semilocal search for the defect's structures."]}}